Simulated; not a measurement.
{"guest": "Zn", "face": "Rh(110)", "about": "Zn in place of Rh, from the face inwards. That bears on whether it gathers at the face of a growing film of Rh, or is buried in it.", "method": "Plane-wave PAW DFT in VASP 6.6.1, with its usual datasets at 450 eV. rev-vdW-DF2 made the structures, from the proposals of the learned potential PET-MAD. RPBE, BEEF-vdW and r²SCAN+rVV10 are single points on those, with all lengths scaled to each one's own lattice. The face is an ideal one, in a small cell with no other defect, and energies are electronic unless they say otherwise. The slab is Rh48, 9.3 Å thick with its lowest 12 atoms held, in a cell of 0.61 nm² by 22.9 Å. Its k-mesh is 3×3 for structures and 4×4 shifted for energies, which are extrapolated from a Gaussian smearing of 0.2 eV, and have a dipole correction. The slab's runs have no spin, and each state was tested for a magnet from one start in rev-vdW-DF2. Against rev-vdW-DF2's, lengths are +1.2% in RPBE, +1.2% in BEEF-vdW, -0.3% in r²SCAN+rVV10. The guest is counted from solid Zn, and the atom that it replaces from solid Rh.", "search": "One Rh atom was replaced in each of 4 of its planes. At each site, PET-MAD relaxed 32 starts up to 1.5 Å off the site, and DFT the lowest one or two that stayed within 2.4 Å of it and left the other atoms on theirs. Any structure in which whole planes of the film had slid was set aside, even if lower, since these values are for the unfaulted film. The guest may be lower between the atoms, on top of the face, or where a neighbour has filled the site, none of which is sought here, and nor is any barrier.", "known_errors": ["Our check against measurements, mostly quoted ones, had only lone atoms in pure metals, with no halogen and only two on a lattice site. It added the interstitials' zero-point energies. For the deepest H's energy against the enthalpy of solution in the bulk, in 14 cases (H), rev-vdW-DF2 was off by a mean 0.11 eV (24% of their mean size), and by 21% in the changes between them, which met our mark. The first figure is 42% in RPBE, 52% in BEEF-vdW and 23% in r²SCAN+rVV10. For the face's state against the deepest, beside the enthalpy of segregation, in 15 cases (C, S, Si and H), rev-vdW-DF2 was off by a mean 0.29 eV (23% of their mean size), and by 56% in the changes between them, which missed our mark. The first figure is 25% in RPBE, 25% in BEEF-vdW and 30% in r²SCAN+rVV10. Those on a lattice site were off by 0.70 eV (50%) and 0.75 eV (79%), against measurements that we had marked beforehand as weak.", "In random samples, the differences between a case's states and tops moved by a mean 0.01 eV (1% of their mean size) and at most 0.10 eV, in 174 cases, with two more k-points each way in rev-vdW-DF2. Lone atoms' formation energies then moved by a mean 0.01 eV (1% of their mean size) and at most 0.14 eV, in 171 cases. The Bader charges' grid wasn't tested.", "Our DFT code, a second code with its own datasets, differed on the energies between states and tops by a mean 0.02 eV (1% of their mean size) and at most 0.14 eV, in 122 cases, and in r²SCAN+rVV10 by a mean 0.02 eV (1% of their mean size) and at most 0.15 eV, in 122 cases. It didn't repeat the formation energies.", "On lattice sites, a larger slab moved those differences in rev-vdW-DF2 by a mean 0.11 eV (13% of their mean size) and at most 0.53 eV, in 18 cases, and the formation energies by a mean 0.09 eV (5% of their mean size) and at most 0.59 eV, in 20 cases.", "Between the atoms, a larger slab moved those differences in rev-vdW-DF2 by a mean 0.08 eV (4% of their mean size) and at most 0.37 eV, in 9 cases, and the formation energies by a mean 0.05 eV (4% of their mean size) and at most 0.20 eV, in 9 cases.", "With three times the starts, on the same potential, 1 of 119 states and 1 of 15 tops were new or over 0.05 eV lower."], "sites": [{"site_under_the_outermost_atoms_Å": 0.0, "the_guest_lies": "in the site", "formation_energy_eV": {"rev-vdW-DF2": -1.36, "RPBE": -1.23, "BEEF-vdW": -1.31, "r²SCAN+rVV10": -1.41, "range": "0.18 eV, 14% of their mean size", "signs": "agree"}, "energy_over_that_at_5.2_Å_eV": {"rev-vdW-DF2": -0.89, "RPBE": -0.72, "BEEF-vdW": -0.74, "r²SCAN+rVV10": -0.79, "range": "0.17 eV, 22% of their mean size", "signs": "agree"}, "in_rev-vdW-DF2": {"move_off_the_site_Å": 0.1, "height_over_the_clean_face's_outermost_atoms_Å": 0.1, "nearest_neighbours_Å": {"Rh": [2.66, 2.66, 2.66, 2.66, 2.7, 2.71, 2.71]}, "bader_charge_e": 0.35, "largest_move_of_a_film_atom_Å": 0.02, "it_and_its_neighbours_Å": "Zn 0.00 0.00 0.10; Rh 1.34 1.89 -1.20; Rh 2.23 -0.63 -1.21; Rh -2.23 0.62 -1.21; Rh -1.34 -1.89 -1.20; Rh 0.00 0.00 -2.61; Rh -0.90 2.55 0.00; Rh 0.90 -2.55 0.00"}}, {"site_under_the_outermost_atoms_Å": 1.2, "the_guest_lies": "in the site", "formation_energy_eV": {"rev-vdW-DF2": -0.68, "RPBE": -0.69, "BEEF-vdW": -0.76, "r²SCAN+rVV10": -0.82, "range": "0.14 eV, 19% of their mean size", "signs": "agree"}, "energy_over_that_at_5.2_Å_eV": {"rev-vdW-DF2": -0.21, "RPBE": -0.17, "BEEF-vdW": -0.19, "r²SCAN+rVV10": -0.21, "range": "0.04 eV, 21% of their mean size", "signs": "agree"}, "in_rev-vdW-DF2": {"move_off_the_site_Å": 0.03, "height_over_the_clean_face's_outermost_atoms_Å": -1.18, "nearest_neighbours_Å": {"Rh": [2.61, 2.61, 2.61, 2.61, 2.7, 2.7, 2.73, 2.73, 2.73, 2.73, 2.76]}, "bader_charge_e": 0.45, "largest_move_of_a_film_atom_Å": 0.02, "it_and_its_neighbours_Å": "Zn 0.00 0.00 -1.18; Rh -1.36 -1.89 0.01; Rh 1.36 1.89 0.01; Rh 2.25 -0.62 0.00; Rh -2.25 0.62 0.00; Rh 0.90 -2.55 -1.19; Rh -0.90 2.55 -1.19; Rh -1.35 -1.91 -2.58; Rh 1.35 1.91 -2.58; Rh 2.25 -0.64 -2.59; Rh -2.25 0.64 -2.59; Rh 0.00 0.00 -3.94"}}, {"site_under_the_outermost_atoms_Å": 4.0, "the_guest_lies": "in the site", "formation_energy_eV": {"rev-vdW-DF2": -0.5, "RPBE": -0.54, "BEEF-vdW": -0.6, "r²SCAN+rVV10": -0.64, "range": "0.14 eV, 25% of their mean size", "signs": "agree"}, "energy_over_that_at_5.2_Å_eV": {"rev-vdW-DF2": -0.03, "RPBE": -0.03, "BEEF-vdW": -0.02, "r²SCAN+rVV10": -0.02, "range": "0.01 eV, of values near zero", "signs": "too near zero to tell"}, "in_rev-vdW-DF2": {"move_off_the_site_Å": 0.04, "height_over_the_clean_face's_outermost_atoms_Å": -3.91, "nearest_neighbours_Å": {"Rh": [2.67, 2.67, 2.67, 2.67, 2.69, 2.69, 2.69, 2.69, 2.7, 2.7, 2.7, 2.74]}, "bader_charge_e": 0.47, "largest_move_of_a_film_atom_Å": 0.02, "it_and_its_neighbours_Å": "Zn 0.00 0.00 -3.91; Rh 1.34 1.90 -5.23; Rh -1.34 -1.90 -5.23; Rh -2.24 0.63 -5.23; Rh 2.24 -0.63 -5.23; Rh 1.35 1.91 -2.58; Rh -1.35 -1.91 -2.58; Rh 2.26 -0.63 -2.58; Rh -2.26 0.63 -2.58; Rh 0.90 -2.54 -3.95; Rh -0.90 2.54 -3.95; Rh 0.00 0.00 -1.21; Rh 0.00 0.00 -6.65"}}, {"site_under_the_outermost_atoms_Å": 5.2, "the_guest_lies": "in the site", "formation_energy_eV": {"rev-vdW-DF2": -0.47, "RPBE": -0.51, "BEEF-vdW": -0.57, "r²SCAN+rVV10": -0.62, "range": "0.15 eV, 28% of their mean size", "signs": "agree"}, "in_rev-vdW-DF2": {"move_off_the_site_Å": 0.04, "height_over_the_clean_face's_outermost_atoms_Å": -5.27, "nearest_neighbours_Å": {"Rh": [2.65, 2.66, 2.66, 2.67, 2.67, 2.69, 2.69, 2.7, 2.7, 2.71, 2.71, 2.71]}, "bader_charge_e": 0.46, "largest_move_of_a_film_atom_Å": 0.03, "it_and_its_neighbours_Å": "Zn 0.00 0.00 -5.27; Rh 0.00 0.00 -7.92; Rh 1.34 1.89 -3.95; Rh -1.34 -1.89 -3.95; Rh 2.23 -0.63 -3.95; Rh -2.23 0.63 -3.95; Rh -0.90 2.54 -5.23; Rh 0.90 -2.54 -5.23; Rh 1.35 1.91 -6.63; Rh -1.35 -1.91 -6.63; Rh 0.00 0.00 -2.56; Rh 2.25 -0.64 -6.63; Rh -2.25 0.63 -6.63"}}], "doubts": ["Some of these results are doubtful; see the notes after them."], "notes_on_the_results": {"doubts": ["The state at 4.0 Å may be a magnet, as its test with spin gave no usable energy."]}, "run_times": ["rev-vdW-DF2 single points on a crystal at several volumes in VASP, 2 runs (1 to 2 atoms): 361 to 471 s each on 16 vCPUs (AMD EPYC).", "RPBE single points on a crystal at several volumes in VASP, 2 runs (1 to 2 atoms): 28 to 47 s each on 16 vCPUs (AMD EPYC, Intel Xeon).", "BEEF-vdW single points on a crystal at several volumes in VASP, 2 runs (1 to 2 atoms): 242 to 263 s each on 16 vCPUs (Intel Xeon).", "r²SCAN+rVV10 single points on a crystal at several volumes in VASP, 2 runs (1 to 2 atoms): 82 to 166 s each on 16 vCPUs (AMD EPYC).", "a search with the learned potential PET-MAD, 5 runs (48 atoms): 34 to 74 s each on 16 vCPUs (AMD EPYC, Intel Xeon).", "rev-vdW-DF2 relaxation of a slab in VASP, with the learned potential PET-MAD choosing the steps, 6 runs (48 atoms): 652 to 1,099 s each on 16 vCPUs (AMD EPYC, Intel Xeon).", "rev-vdW-DF2 single point on a slab in VASP, with Bader's charges by critic2, 5 runs (48 atoms): 492 to 808 s each on 16 vCPUs (AMD EPYC, Intel Xeon).", "RPBE, BEEF-vdW and r²SCAN+rVV10 single points on a slab in VASP, 5 runs (48 atoms): 2,404 to 3,908 s each on 16 vCPUs (AMD EPYC).", "rev-vdW-DF2 test for spin in VASP, 5 runs (48 atoms): 3,559 to 8,038 s each on 16 vCPUs (AMD EPYC, Intel Xeon)."]}